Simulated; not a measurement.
{"material": "amorphous Si₀.₆Sc₀.₄O₁.₈ on Si", "family": "amorphous insulators on silicon, germanium and other cubic channels", "design": {"channel": "Si", "host": "Si", "guest": "Sc", "share": 0.4, "nitrogen": 0}, "what": "one periodic stack of amorphous Si₀.₆Sc₀.₄O₁.₈ and Si(001), with two interfaces", "formula": "Sc18O97Si115", "method": "A stack is periodic, with two abrupt interfaces on Si(001), and has no native oxide, interlayer, hydrogen or fixed charge. The insulator has just enough extra anions to take the electrons of the faces' cut bonds. The insulator was melted and quenched between the faces by the learned potential PET-MAD, with every mass set to 25 u, under restraints that keep the channel whole, its back bonds free of anions, the anions apart and the film unpolarised. Then r²SCAN relaxed it for up to about eight steps at one k-point, with the channel's inner planes held, and lined up the two sides by the potentials at their atoms. The insulator's edges are medians over 6 cells of the glass alone, which PET-MAD quenched and r²SCAN relaxed. They are from PBE0 with 1/ε∞ of exact exchange, in one snapshot of PET-MAD's zero-point and 300 K vibrations. The channel's edges are HSE06's at r²SCAN's lattice, with the valence edge raised as spin–orbit coupling raises r²SCAN's. The code is our DFT code, but for the channel's lattice and spin–orbit shift and the glass's ε∞, which are VASP's.", "check_against_measurements": {"summary": "This method failed its check, against internal photoemission from one group on 12 channels and photoemission from seven groups on silicon. Between channels, a change in the insulator's conduction edge over the channel's valence edge was 0.68 eV off (root mean square), where 0.5 was allowed and predicting no change gives 0.70. A change of insulator was 0.69 eV off for electrons, against 0.64, and 0.87 for holes, against 0.92. Without silica, both were about twice as far off as predicting no change. Against internal photoemission, the conduction edges of insulators other than silica lay 0.5 eV too low on silicon, on average, and 0.5 eV too high on germanium. Barriers for holes were 0.7 eV too high on average, and Al₂O₃'s and HfO₂'s on silicon 0.9 to 2.3 eV too high. Nine of the alloy channels weren't compared, SiGe among them. The channel's gap, which the barrier for electrons subtracts, is unchecked, as are the density, the permittivity and the bonds.", "properties": {}}, "caveats": ["The potential feels no long-range field, and it sets where the ions near the interface end up, and so the interface's dipole. Melting eight pairs again in r²SCAN moved their mean barriers by up to 0.7 eV, and the standard errors leave that out.", "A stack has a gap if r²SCAN gives it over 0.3 eV at its one k-point. The others are averaged in, and the mean is unsound if they are the majority.", "By our own rule, a cell is partly crystallised if its cations' strongest Bragg peak is over half a perfect crystal's. Glassy ones have 0.15 to 0.4 of it, and some lie between.", "The hybrid's gaps of these glasses can miss those of real films by about 2 eV either way. Silica's is 9.9 eV against a measured 8.9 (Afanas'ev and Stesmans, 2000)."], "against_photoemission": "This very pair wasn't compared. In the check's Si₀.₆Hf₀.₄O₂ on Si, the insulator's conduction edge over the channel's valence edge is 0.28 eV above one group's measured value, and the barrier for holes is 1.22 eV above one group's measured value. In the check's SiO₂ on Si, the insulator's conduction edge over the channel's valence edge is 0.11 eV below the median of 3 series of measurements (whose values span 0.2 eV), and the barrier for holes is 1.13 eV above the median of 5 series of measurements (whose values span 0.5 eV). This design may miss by another amount.", "this_stack": {"electron_barrier_ev": 2.929, "hole_barrier_ev": 3.807, "r2scan_gap_at_one_k_point_ev": 0.445}, "mean_of_all_stacks": {"electron_barrier_ev": 2.176, "hole_barrier_ev": 4.56, "percent_with_a_gap": 80.0}, "partly_crystallised": false, "strongest_bragg_peak_of_the_cations": 0.181, "mean_atom_of_the_channel_faces": {"bonds_to_insulator_anions": 1.938, "bonds_to_insulator_cations": 0.0, "bonds_along_the_face": 0.0, "share_with_under_four_bonds": 0.062}, "largest_force_left_ev_angstrom": 0.043, "quench_ps": 13.8, "structure_from_learned_potential": {"lattice_angstrom": [[10.88, 0.0, 0.0], [0.0, 10.88, 0.0], [0.0, 0.0, 32.294]], "sites_fractional": [["Si", 0.0451, 0.0216, 0.4252], ["Si", 0.2289, 0.244, 0.4196], ["Si", 0.9796, 0.4759, 0.4222], ["Si", 0.2766, 0.7756, 0.4198], ["Si", 0.4809, 0.9806, 0.4195], ["Si", 0.7783, 0.265, 0.4292], ["Si", 0.5206, 0.5229, 0.4254], ["Si", 0.7122, 0.7385, 0.4169], ["Si", 0.1163, 0.3745, 0.3769], ["Si", 0.3756, 0.1312, 0.3805], ["Si", 0.1333, 0.8797, 0.3785], ["Si", 0.3777, 0.6231, 0.3805], ["Si", 0.6307, 0.3731, 0.3853], ["Si", 0.8827, 0.1228, 0.3847], ["Si", 0.6142, 0.8762, 0.3739], ["Si", 0.8726, 0.6279, 0.3827], ["Si", 0.9955, 0.245, 0.3367], ["Si", 0.2542, 0.0056, 0.3364], ["Si", 0.0001, 0.7514, 0.3391], ["Si", 0.2492, 0.5008, 0.338], ["Si", 0.5046, 0.254, 0.3394], ["Si", 0.7538, 0.0031, 0.3387], ["Si", 0.4948, 0.7451, 0.3348], ["Si", 0.7506, 0.4996, 0.3392], ["Si", 0.125, 0.125, 0.2948], ["Si", 0.375, 0.375, 0.2948], ["Si", 0.125, 0.625, 0.2948], ["Si", 0.375, 0.875, 0.2948], ["Si", 0.625, 0.125, 0.2948], ["Si", 0.875, 0.375, 0.2948], ["Si", 0.625, 0.625, 0.2948], ["Si", 0.875, 0.875, 0.2948], ["Si", 0.0, 0.0, 0.2527], ["Si", 0.25, 0.25, 0.2527], ["Si", 0.0, 0.5, 0.2527], ["Si", 0.25, 0.75, 0.2527], ["Si", 0.5, 0.0, 0.2527], ["Si", 0.75, 0.25, 0.2527], ["Si", 0.5, 0.5, 0.2527], ["Si", 0.75, 0.75, 0.2527], ["Si", 0.125, 0.375, 0.2106], ["Si", 0.375, 0.125, 0.2106], ["Si", 0.125, 0.875, 0.2106], ["Si", 0.375, 0.625, 0.2106], ["Si", 0.625, 0.375, 0.2106], ["Si", 0.875, 0.125, 0.2106], ["Si", 0.625, 0.875, 0.2106], ["Si", 0.875, 0.625, 0.2106], ["Si", 0.0, 0.25, 0.1684], ["Si", 0.25, 0.0, 0.1684], ["Si", 0.0, 0.75, 0.1684], ["Si", 0.25, 0.5, 0.1684], ["Si", 0.5, 0.25, 0.1684], ["Si", 0.75, 0.0, 0.1684], ["Si", 0.5, 0.75, 0.1684], ["Si", 0.75, 0.5, 0.1684], ["Si", 0.125, 0.125, 0.1263], ["Si", 0.375, 0.375, 0.1263], ["Si", 0.125, 0.625, 0.1263], ["Si", 0.375, 0.875, 0.1263], ["Si", 0.625, 0.125, 0.1263], ["Si", 0.875, 0.375, 0.1263], ["Si", 0.625, 0.625, 0.1263], ["Si", 0.875, 0.875, 0.1263], ["Si", 0.0026, 0.9944, 0.0842], ["Si", 0.249, 0.2534, 0.0834], ["Si", 0.004, 0.4944, 0.0827], ["Si", 0.2501, 0.7516, 0.0846], ["Si", 0.502, 0.9984, 0.0849], ["Si", 0.758, 0.2474, 0.0853], ["Si", 0.5, 0.4984, 0.0863], ["Si", 0.7522, 0.7528, 0.0832], ["Si", 0.1266, 0.372, 0.0372], ["Si", 0.3829, 0.1306, 0.0443], ["Si", 0.1287, 0.8737, 0.0401], ["Si", 0.3773, 0.6232, 0.0457], ["Si", 0.6291, 0.3735, 0.046], ["Si", 0.8807, 0.1211, 0.0431], ["Si", 0.6267, 0.8791, 0.0413], ["Si", 0.8907, 0.6327, 0.0415], ["Si", 0.0261, 0.2119, 0.9979], ["Si", 0.2501, 0.0161, 0.0037], ["Si", 0.0345, 0.7264, 0.9952], ["Si", 0.2446, 0.5205, 0.0003], ["Si", 0.5254, 0.2381, 0.0024], ["Si", 0.7306, 0.0279, 0.0013], ["Si", 0.5179, 0.7287, 0.0047], ["Si", 0.7274, 0.5319, 0.0129], ["O", 0.6986, 0.3225, 0.8402], ["Si", 0.0915, 0.2054, 0.7737], ["Si", 0.3332, 0.2146, 0.5622], ["O", 0.3889, 0.3071, 0.5276], ["O", 0.3543, 0.0708, 0.5543], ["Si", 0.4054, 0.8786, 0.9328], ["Sc", 0.5306, 0.7501, 0.7065], ["Sc", 0.1447, 0.139, 0.9176], ["O", 0.6461, 0.7349, 0.9036], ["O", 0.6212, 0.6316, 0.4368], ["O", 0.8483, 0.4802, 0.8026], ["O", 0.6877, 0.0912, 0.6495], ["O", 0.4035, 0.72, 0.7504], ["O", 0.6922, 0.7289, 0.5246], ["O", 0.4867, 0.3073, 0.9601], ["Si", 0.3973, 0.2168, 0.872], ["O", 0.6586, 0.7765, 0.7531], ["Sc", 0.604, 0.984, 0.7706], ["Si", 0.6672, 0.1775, 0.842], ["O", 0.147, 0.3288, 0.8868], ["O", 0.6276, 0.6284, 0.5976], ["O", 0.3372, 0.2482, 0.8269], ["Sc", 0.5037, 0.7604, 0.6083], ["O", 0.5218, 0.6103, 0.8459], ["Si", 0.3462, 0.4079, 0.4928], ["Si", 0.9996, 0.8463, 0.9085], ["O", 0.2415, 0.5881, 0.8774], ["O", 0.9017, 0.1005, 0.6976], ["O", 0.4082, 0.243, 0.6042], ["Si", 0.9356, 0.0206, 0.7367], ["O", 0.442, 0.0596, 0.7803], ["O", 0.4495, 0.8453, 0.559], ["Si", 0.388, 0.4339, 0.7514], ["O", 0.5324, 0.1718, 0.8639], ["O", 0.6573, 0.6147, 0.6852], ["Si", 0.6098, 0.6038, 0.886], ["O", 0.3123, 0.9597, 0.9629], ["O", 0.0814, 0.5722, 0.7915], ["O", 0.068, 0.8202, 0.5399], ["O", 0.039, 0.5538, 0.5517], ["O", 0.0912, 0.7777, 0.8767], ["Sc", 0.0237, 0.7156, 0.5928], ["Si", 0.3859, 0.3346, 0.6423], ["Si", 0.8053, 0.7898, 0.7485], ["O", 0.391, 0.3632, 0.8892], ["O", 0.0119, 0.1455, 0.8709], ["O", 0.0805, 0.425, 0.67], ["O", 0.0268, 0.9541, 0.47], ["O", 0.1398, 0.6215, 0.9879], ["O", 0.5405, 0.5212, 0.9229], ["O", 0.2119, 0.1215, 0.7767], ["Si", 0.7304, 0.6315, 0.5612], ["O", 0.8509, 0.9184, 0.5198], ["O", 0.0472, 0.5074, 0.4656], ["O", 0.2154, 0.7234, 0.4608], ["O", 0.2636, 0.5073, 0.5184], ["O", 0.522, 0.9521, 0.918], ["O", 0.9765, 0.2146, 0.9511], ["O", 0.8733, 0.7667, 0.7027], ["Si", 0.5958, 0.9795, 0.6562], ["O", 0.5979, 0.0446, 0.5491], ["Si", 0.005, 0.9415, 0.5196], ["O", 0.0581, 0.9759, 0.9252], ["O", 0.8213, 0.9388, 0.7564], ["Sc", 0.258, 0.6157, 0.6611], ["O", 0.87, 0.8885, 0.8889], ["O", 0.1358, 0.1371, 0.4371], ["O", 0.1351, 0.7039, 0.7076], ["O", 0.5515, 0.0277, 0.4596], ["Si", 0.8075, 0.7829, 0.4987], ["O", 0.5833, 0.8821, 0.8252], ["O", 0.8244, 0.3683, 0.6763], ["O", 0.5243, 0.4765, 0.7423], ["O", 0.4844, 0.9807, 0.6208], ["O", 0.9136, 0.3721, 0.8707], ["O", 0.551, 0.9514, 0.7039], ["Si", 0.797, 0.43, 0.8463], ["Si", 0.0291, 0.288, 0.8596], ["Si", 0.4739, 0.9883, 0.5685], ["O", 0.7384, 0.533, 0.8755], ["O", 0.187, 0.6402, 0.6068], ["Si", 0.9415, 0.5655, 0.776], ["O", 0.0762, 0.3047, 0.8115], ["O", 0.4422, 0.7654, 0.9642], ["Si", 0.0265, 0.8014, 0.693], ["O", 0.7469, 0.1987, 0.4724], ["O", 0.7513, 0.8336, 0.4551], ["O", 0.9776, 0.1127, 0.7735], ["O", 0.3224, 0.8157, 0.8971], ["Sc", 0.228, 0.6615, 0.7671], ["O", 0.2759, 0.4728, 0.715], ["O", 0.9712, 0.1952, 0.6089], ["O", 0.1556, 0.1282, 0.9879], ["O", 0.2735, 0.3271, 0.4586], ["O", 0.4618, 0.4729, 0.4693], ["O", 0.323, 0.4993, 0.7911], ["O", 0.9138, 0.6856, 0.492], ["Sc", 0.6394, 0.4414, 0.6961], ["O", 0.7418, 0.0954, 0.8756], ["O", 0.407, 0.7131, 0.6589], ["O", 0.6469, 0.8375, 0.6453], ["Sc", 0.1017, 0.6559, 0.4995], ["Si", 0.0383, 0.2006, 0.565], ["O", 0.7937, 0.9884, 0.9596], ["Sc", 0.8829, 0.0693, 0.9121], ["O", 0.321, 0.4751, 0.9599], ["Sc", 0.7747, 0.6966, 0.6463], ["O", 0.7692, 0.501, 0.5433], ["O", 0.0236, 0.821, 0.6442], ["Si", 0.1848, 0.3559, 0.6976], ["O", 0.3153, 0.1312, 0.9002], ["Sc", 0.9173, 0.4524, 0.5135], ["Sc", 0.4749, 0.7429, 0.8093], ["O", 0.8835, 0.7045, 0.7792], ["Si", 0.9369, 0.4702, 0.6805], ["O", 0.1869, 0.2538, 0.5698], ["Sc", 0.8407, 0.188, 0.6512], ["O", 0.0419, 0.0636, 0.5443], ["O", 0.9785, 0.2989, 0.5343], ["O", 0.3781, 0.2855, 0.7515], ["O", 0.9195, 0.5793, 0.6481], ["O", 0.0412, 0.9191, 0.7244], ["Si", 0.2317, 0.7333, 0.8682], ["O", 0.6281, 0.1353, 0.9927], ["O", 0.1065, 0.29, 0.7329], ["Si", 0.4363, 0.4234, 0.9332], ["O", 0.3173, 0.4594, 0.6259], ["O", 0.8398, 0.7081, 0.5857], ["O", 0.8719, 0.3817, 0.4433], ["Sc", 0.2495, 0.4391, 0.847], ["O", 0.2775, 0.271, 0.6717], ["O", 0.3785, 0.8786, 0.4334], ["Sc", 0.6643, 0.9016, 0.8827], ["O", 0.9308, 0.5139, 0.7287], ["O", 0.2785, 0.7547, 0.8203], ["O", 0.6805, 0.1237, 0.7965], ["O", 0.9811, 0.7621, 0.9507], ["Si", 0.3511, 0.1704, 0.7824], ["Sc", 0.1931, 0.48, 0.5751], ["O", 0.5127, 0.3607, 0.6651], ["O", 0.6292, 0.6285, 0.9952], ["Sc", 0.6856, 0.0447, 0.4972]]}, "structure_after_r2scan": {"lattice_angstrom": [[10.88, 0.0, 0.0], [0.0, 10.88, 0.0], [0.0, 0.0, 32.294]], "sites_fractional": [["Si", 0.039, 0.024, 0.423], ["Si", 0.2236, 0.2453, 0.4177], ["Si", 0.9737, 0.4769, 0.42], ["Si", 0.2705, 0.7765, 0.4175], ["Si", 0.4762, 0.9789, 0.4178], ["Si", 0.7713, 0.2666, 0.4264], ["Si", 0.5148, 0.5229, 0.4235], ["Si", 0.708, 0.7366, 0.414], ["Si", 0.112, 0.3754, 0.3756], ["Si", 0.3728, 0.1324, 0.3803], ["Si", 0.1284, 0.8816, 0.3772], ["Si", 0.3723, 0.623, 0.3798], ["Si", 0.6247, 0.3733, 0.384], ["Si", 0.8777, 0.1232, 0.384], ["Si", 0.6103, 0.8767, 0.3725], ["Si", 0.8699, 0.629, 0.3811], ["Si", 0.9933, 0.2432, 0.336], ["Si", 0.2532, 0.0057, 0.336], ["Si", 0.9989, 0.751, 0.338], ["Si", 0.2476, 0.4995, 0.3371], ["Si", 0.5021, 0.2526, 0.3384], ["Si", 0.7522, 0.0019, 0.3379], ["Si", 0.4922, 0.7429, 0.3342], ["Si", 0.7483, 0.4982, 0.3384], ["Si", 0.125, 0.125, 0.2948], ["Si", 0.375, 0.375, 0.2948], ["Si", 0.125, 0.625, 0.2948], ["Si", 0.375, 0.875, 0.2948], ["Si", 0.625, 0.125, 0.2948], ["Si", 0.875, 0.375, 0.2948], ["Si", 0.625, 0.625, 0.2948], ["Si", 0.875, 0.875, 0.2948], ["Si", 0.0, 0.0, 0.2527], ["Si", 0.25, 0.25, 0.2527], ["Si", 0.0, 0.5, 0.2527], ["Si", 0.25, 0.75, 0.2527], ["Si", 0.5, 0.0, 0.2527], ["Si", 0.75, 0.25, 0.2527], ["Si", 0.5, 0.5, 0.2527], ["Si", 0.75, 0.75, 0.2527], ["Si", 0.125, 0.375, 0.2106], ["Si", 0.375, 0.125, 0.2106], ["Si", 0.125, 0.875, 0.2106], ["Si", 0.375, 0.625, 0.2106], ["Si", 0.625, 0.375, 0.2106], ["Si", 0.875, 0.125, 0.2106], ["Si", 0.625, 0.875, 0.2106], ["Si", 0.875, 0.625, 0.2106], ["Si", 0.0, 0.25, 0.1684], ["Si", 0.25, 0.0, 0.1684], ["Si", 0.0, 0.75, 0.1684], ["Si", 0.25, 0.5, 0.1684], ["Si", 0.5, 0.25, 0.1684], ["Si", 0.75, 0.0, 0.1684], ["Si", 0.5, 0.75, 0.1684], ["Si", 0.75, 0.5, 0.1684], ["Si", 0.125, 0.125, 0.1263], ["Si", 0.375, 0.375, 0.1263], ["Si", 0.125, 0.625, 0.1263], ["Si", 0.375, 0.875, 0.1263], ["Si", 0.625, 0.125, 0.1263], ["Si", 0.875, 0.375, 0.1263], ["Si", 0.625, 0.625, 0.1263], ["Si", 0.875, 0.875, 0.1263], ["Si", 0.0023, 0.994, 0.0836], ["Si", 0.2486, 0.2528, 0.0831], ["Si", 0.0035, 0.4945, 0.0827], ["Si", 0.2504, 0.7506, 0.0842], ["Si", 0.5019, 0.9984, 0.0846], ["Si", 0.7588, 0.2463, 0.085], ["Si", 0.4991, 0.4992, 0.0861], ["Si", 0.7509, 0.7531, 0.0829], ["Si", 0.1236, 0.3702, 0.0368], ["Si", 0.3815, 0.1291, 0.0436], ["Si", 0.1284, 0.8725, 0.0393], ["Si", 0.3755, 0.6211, 0.0444], ["Si", 0.6275, 0.3712, 0.0461], ["Si", 0.8789, 0.1183, 0.0418], ["Si", 0.6252, 0.8782, 0.0404], ["Si", 0.8918, 0.6333, 0.041], ["Si", 0.0237, 0.21, 0.9969], ["Si", 0.2483, 0.0155, 0.0026], ["Si", 0.0354, 0.7251, 0.994], ["Si", 0.2407, 0.5176, 0.9998], ["Si", 0.5251, 0.2355, 0.0022], ["Si", 0.7285, 0.0256, 0.9997], ["Si", 0.5155, 0.7281, 0.0037], ["Si", 0.7217, 0.5371, 0.0156], ["O", 0.7032, 0.3159, 0.8393], ["Si", 0.0764, 0.2065, 0.7734], ["Si", 0.3172, 0.2186, 0.5602], ["O", 0.3759, 0.3097, 0.5257], ["O", 0.3373, 0.0748, 0.5519], ["Si", 0.402, 0.8785, 0.9316], ["Sc", 0.5132, 0.7519, 0.7034], ["Sc", 0.1404, 0.1355, 0.9165], ["O", 0.6342, 0.7327, 0.9001], ["O", 0.6178, 0.63, 0.4341], ["O", 0.8379, 0.4839, 0.8029], ["O", 0.6726, 0.0929, 0.6469], ["O", 0.3905, 0.7184, 0.748], ["O", 0.6796, 0.734, 0.5217], ["O", 0.4863, 0.3046, 0.9597], ["Si", 0.3951, 0.2113, 0.8708], ["O", 0.6422, 0.7764, 0.75], ["Sc", 0.5886, 0.9847, 0.7686], ["Si", 0.664, 0.1733, 0.839], ["O", 0.1467, 0.3273, 0.8852], ["O", 0.6104, 0.6333, 0.5943], ["O", 0.3339, 0.2473, 0.8259], ["Sc", 0.4867, 0.7653, 0.6054], ["O", 0.513, 0.6017, 0.8435], ["Si", 0.3371, 0.4118, 0.4909], ["Si", 0.9954, 0.8421, 0.907], ["O", 0.24, 0.5867, 0.8772], ["O", 0.889, 0.1019, 0.6949], ["O", 0.3895, 0.2463, 0.6025], ["Si", 0.9204, 0.0228, 0.7344], ["O", 0.4255, 0.0574, 0.7776], ["O", 0.435, 0.8513, 0.556], ["Si", 0.3717, 0.4324, 0.7502], ["O", 0.5301, 0.1685, 0.8615], ["O", 0.6372, 0.6142, 0.6818], ["Si", 0.5985, 0.5995, 0.8846], ["O", 0.3077, 0.9599, 0.9609], ["O", 0.066, 0.5802, 0.7872], ["O", 0.0559, 0.8236, 0.5375], ["O", 0.0274, 0.5562, 0.5498], ["O", 0.0878, 0.7746, 0.875], ["Sc", 0.0091, 0.7185, 0.5906], ["Si", 0.367, 0.3364, 0.6411], ["Si", 0.7886, 0.7919, 0.7463], ["O", 0.3911, 0.3563, 0.8891], ["O", 0.0051, 0.1486, 0.8701], ["O", 0.0619, 0.4273, 0.6702], ["O", 0.0176, 0.9558, 0.4677], ["O", 0.1402, 0.6208, 0.985], ["O", 0.5284, 0.5221, 0.9221], ["O", 0.1965, 0.1221, 0.7773], ["Si", 0.7146, 0.6356, 0.5585], ["O", 0.8399, 0.9207, 0.5172], ["O", 0.0381, 0.5108, 0.4638], ["O", 0.2038, 0.7259, 0.4579], ["O", 0.2541, 0.5117, 0.5162], ["O", 0.517, 0.9528, 0.9155], ["O", 0.9732, 0.211, 0.9497], ["O", 0.8563, 0.7664, 0.7007], ["Si", 0.5801, 0.9818, 0.6541], ["O", 0.5818, 0.0528, 0.5477], ["Si", 0.9935, 0.945, 0.5172], ["O", 0.0526, 0.9734, 0.9224], ["O", 0.804, 0.9411, 0.7531], ["Sc", 0.2413, 0.6186, 0.6595], ["O", 0.8659, 0.8824, 0.887], ["O", 0.1321, 0.1372, 0.4352], ["O", 0.1192, 0.7054, 0.705], ["O", 0.5466, 0.0254, 0.4581], ["Si", 0.7974, 0.7845, 0.4965], ["O", 0.5743, 0.8795, 0.8225], ["O", 0.8074, 0.3681, 0.6748], ["O", 0.5085, 0.4745, 0.7412], ["O", 0.4686, 0.9836, 0.6186], ["O", 0.9134, 0.3803, 0.8712], ["O", 0.5349, 0.9538, 0.7015], ["Si", 0.7932, 0.4296, 0.8468], ["Si", 0.0249, 0.2912, 0.8596], ["Si", 0.458, 0.994, 0.5663], ["O", 0.727, 0.5272, 0.8759], ["O", 0.1725, 0.6435, 0.6048], ["Si", 0.9247, 0.57, 0.7746], ["O", 0.0626, 0.3066, 0.8106], ["O", 0.4419, 0.7663, 0.9628], ["Si", 0.0095, 0.8016, 0.6912], ["O", 0.7369, 0.2017, 0.4696], ["O", 0.748, 0.8318, 0.4518], ["O", 0.962, 0.114, 0.7714], ["O", 0.3197, 0.815, 0.8958], ["Sc", 0.2155, 0.6639, 0.7663], ["O", 0.2615, 0.473, 0.7137], ["O", 0.9536, 0.2015, 0.6055], ["O", 0.1537, 0.1269, 0.9859], ["O", 0.265, 0.3323, 0.4562], ["O", 0.4544, 0.4744, 0.4674], ["O", 0.3081, 0.4984, 0.7899], ["O", 0.9023, 0.6844, 0.491], ["Sc", 0.6221, 0.4413, 0.6948], ["O", 0.7404, 0.0853, 0.8701], ["O", 0.3904, 0.7161, 0.6559], ["O", 0.6304, 0.8398, 0.6429], ["Sc", 0.0931, 0.6592, 0.4974], ["Si", 0.0223, 0.2061, 0.5617], ["O", 0.7846, 0.9866, 0.9564], ["Sc", 0.8781, 0.0652, 0.91], ["O", 0.3125, 0.4669, 0.9589], ["Sc", 0.7572, 0.6971, 0.644], ["O", 0.7536, 0.5056, 0.5401], ["O", 0.0047, 0.821, 0.6422], ["Si", 0.1677, 0.3576, 0.697], ["O", 0.3101, 0.1251, 0.8975], ["Sc", 0.904, 0.4596, 0.5111], ["Sc", 0.4704, 0.7364, 0.8065], ["O", 0.8644, 0.7081, 0.7779], ["Si", 0.9178, 0.4718, 0.6798], ["O", 0.1704, 0.2594, 0.5665], ["Sc", 0.8254, 0.19, 0.6488], ["O", 0.028, 0.0685, 0.5414], ["O", 0.9627, 0.3022, 0.5304], ["O", 0.3599, 0.2841, 0.7498], ["O", 0.8998, 0.578, 0.6462], ["O", 0.0245, 0.9197, 0.7222], ["Si", 0.2292, 0.7314, 0.8677], ["O", 0.6275, 0.1345, 0.9904], ["O", 0.0916, 0.2894, 0.7323], ["Si", 0.4311, 0.4188, 0.9335], ["O", 0.3, 0.4617, 0.6244], ["O", 0.8245, 0.7099, 0.5835], ["O", 0.8642, 0.384, 0.4398], ["Sc", 0.2563, 0.4368, 0.8482], ["O", 0.2576, 0.2731, 0.6698], ["O", 0.3743, 0.8767, 0.4314], ["Sc", 0.658, 0.8991, 0.8806], ["O", 0.9066, 0.5176, 0.7275], ["O", 0.2742, 0.751, 0.8194], ["O", 0.6665, 0.1274, 0.7922], ["O", 0.9788, 0.7601, 0.9496], ["Si", 0.3368, 0.1696, 0.7815], ["Sc", 0.1812, 0.4833, 0.5727], ["O", 0.4945, 0.3611, 0.6637], ["O", 0.6274, 0.6277, 0.9928], ["Sc", 0.6752, 0.0514, 0.4967]]}, "definitions": "The barrier for holes is the channel's valence edge less the insulator's, and that for electrons is the insulator's conduction edge less the channel's. By our own rule, the glass's valence edge passes over one filled level for every 20 anions, which in oxides usually puts it 0.2 to 0.7 eV under the highest, and with nitrogen can put it further. Its conduction edge passes over up to as many empty levels that are spread over fewer than ten atoms.", "run_times": ["r²SCAN and HSE06 on the channel's crystal in our DFT code (8 atoms): 26 s on 16 vCPUs (Intel Xeon).", "melt, quench and vibrations of the glass with PET-MAD, 6 runs (112 atoms): 978 to 3,005 s each on 4 vCPUs (AMD EPYC, Intel Xeon).", "r²SCAN relaxation of the glass in our DFT code, 6 runs (112 atoms): 117 to 459 s each on 16 vCPUs (AMD EPYC).", "levels of the glass in our DFT code, once with HSE06 and twice with dielectric-dependent PBE0, 6 runs (112 atoms): 226 to 379 s each on 16 vCPUs (AMD EPYC, Intel Xeon).", "melt and quench of the insulator on the channel with PET-MAD, 10 runs (230 atoms): 698 to 2,153 s each on 16 vCPUs (AMD EPYC, Intel Xeon).", "r²SCAN relaxation of the stack in our DFT code, 10 runs (230 atoms): 158 to 344 s each on 16 vCPUs (AMD EPYC, Intel Xeon)."]}